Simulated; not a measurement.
{"formula": "Ta2NbRu", "space_group": "P4/mmm", "property": "orbital make-up of the electronic states", "method": {"name": "r²SCAN, with Löwdin's projections of the states", "program": "our DFT code", "known_error": "In our tests on 61 crystals, our DFT code and VASP agreed within 0.05 eV on a centre and 1 point on a share nine times in ten, but another choice of orbitals often changes a share by 10 to 60% of itself, and typically moves a centre by 0.1 eV, or by 0.3 for an early metal's d and 0.7 for a metal's p."}, "notes": ["Our DFT code projects the states on free atoms' orbitals, made orthogonal by Löwdin's method, and our own script averages over energy, so counts and shares are approximate.", "A shell's centre is the mean energy of the middle 80% of its filled states, over all its element's atoms, and its marks are the means around their 10% and 90% points. Its count includes its share of the bonds, so a formally empty shell has one too.", "Energies are from the Fermi level, and states are counted down to −12 eV, or −17 for Ta 5d and Nb 4d. A shell may have gaps between its marks, so its centre is a mean and needn't be a level. Weight in a distant band can pull a mark far out, and the centre too.", "Densities of states are of both spins, and are converged to about 5%, except beside narrow peaks and in dips. Those at the Fermi level are averaged over about 0.1 eV, so beside a steep edge they take in its tail.", "The rest of the states lies in shells that aren't named, such as most elements' outer s, or in no orbital, as between the atoms. Most metals' empty p shells aren't projected on, so their neighbours' counts and shares take in part of that weight.", "These states are calculated without spin–orbit coupling, which would split Ta 5d."], "values": {"filled_shells": {"Ta 5d": {"electrons_per_atom": 3.8, "centre_eV": -2.54, "lower_mark_eV": -4.7, "upper_mark_eV": -0.7}, "Nb 4d": {"electrons_per_atom": 4.3, "centre_eV": -2.07, "lower_mark_eV": -4.2, "upper_mark_eV": -0.6}, "Ru 4d": {"electrons_per_atom": 7.3, "centre_eV": -3.21, "lower_mark_eV": -4.8, "upper_mark_eV": -1.4}}, "states_at_the_fermi_level_per_eV_per_atom": 0.4, "mean_states_per_eV_per_atom_in_ranges_from_the_fermi_level": {"−1.5 to 0 eV": 0.87, "−0.3 to 0 eV": 0.48, "0 to 0.3 eV": 0.48, "0 to 1.5 eV": 0.83}, "shares_at_the_fermi_level_percent": {"Ta 5d": 36, "Nb 4d": 29, "Ru 4d": 20, "the rest": 15}, "states_at_the_fermi_level_per_eV_per_atom_of_its_element": {"Ta 5d": 0.29, "Nb 4d": 0.47, "Ru 4d": 0.33}}, "structure": {"cell": {"a": 3.209, "c": 6.529}, "sites": [["Ta", "2g", 0, 0, 0.2563], ["Nb", "1c", 0.5, 0.5, 0], ["Ru", "1d", 0.5, 0.5, 0.5]], "relaxed_in": "r²SCAN", "starting_structure": "a calculated one from the Open Quantum Materials Database"}, "ground_state": {"method": "r²SCAN", "program": "our DFT code", "energy_above_hull_meV_per_atom": 16, "magnetic_order": "none"}, "notes_on_the_results": {"notes": ["Within 1.5 eV of the Fermi level the density of states, per eV and atom and averaged over about 0.1 eV, is highest (1.20) at +1.30 eV. Within 1.5 eV of the Fermi level it is lowest (0.40) at the Fermi level.", "The remaining notes are on the crystal's structure and ground state.", "The crystal lies 16 meV per atom above another structure of this formula, one from OQMD in space group P4/mmm too but with its atoms arranged differently."]}, "run_times": {"this_property": ["Our DFT code, r²SCAN single point with density of states (4 atoms, 726 k-points, 4,000-point k-mesh for the density of states): 21 s on 4 vCPUs (AMD EPYC)."]}}